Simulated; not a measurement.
{"formula": "LaAlSe3", "space_group": "C2/m", "property": "spin–orbit splittings at the band edges", "method": {"name": "r²SCAN with spin–orbit coupling", "program": "dft", "known_error": "In our tests on 11 semiconductors with no atom heavier than tellurium, r²SCAN's split-off energies were typically 5% under the measured ones (in Carrier and Wei, arXiv:cond-mat/0403409), while its gaps are usually too narrow, and its spin splittings have had only one test against measurement (Sakano et al., arXiv:1205.3005)."}, "notes": ["The bands, and so the gap, were made self-consistent with spin–orbit coupling, with no atom moved.", "The crystal has an inversion, which with time reversal keeps every level twofold, so no band's spins are split.", "Coordinates of k are in the reciprocal axes of the conventional cell.", "The remaining notes are on the crystal's structure and ground state.", "The gap in r²SCAN+rVV10 is typically 20 to 30% too narrow, by our tests."], "values": {"r²SCAN_gap_without_the_coupling_eV": 1.54, "r²SCAN_gap_with_the_coupling_eV": 1.53, "valence_top_at": "zone-boundary point k = (1, 0, 0)", "conduction_bottom_at": "Γ", "valence_spin_splitting_meV": 0, "valence_spin_splitting_coefficient_α_eV_Å": 0, "conduction_spin_splitting_meV": 0, "conduction_spin_splitting_coefficient_α_eV_Å": 0}, "structure": {"cell": {"a": 12.693, "b": 9.212, "c": 4.483, "beta": 90.7}, "sites": [["La", "4i", 0.2293, 0, 0.755], ["Al", "4g", 0, 0.3173, 0], ["Se", "4i", 0.3974, 0, 0.2526], ["Se", "8j", 0.1376, 0.1969, 0.2521]], "relaxed_in": "r²SCAN+rVV10", "starting_structure": "a calculated one from the Alexandria database"}, "ground_state": {"method": "r²SCAN+rVV10", "program": "dft", "energy_above_hull_meV_per_atom": 61, "magnetic_order": "none"}, "notes_on_the_results": {"notes": ["Without the coupling, neither edge is a threefold level that lies clear of the other bands, so no split-off energy is given."]}, "run_times": {"this_property": ["r²SCAN single point, 2 runs (10 atoms): 9 s (36 k-points) and 18 s (144 k-points) on 4 vCPUs (AMD EPYC).", "r²SCAN single point with band energies (10 atoms, 36 k-points, bands at 85 k-points): 8 s on 16 vCPUs (AMD EPYC).", "r²SCAN single point with band energies (10 atoms, 36 k-points, bands at 10 k-points): 12 s on 4 vCPUs (AMD EPYC).", "r²SCAN+SOC single point with band energies (10 atoms, 36 k-points, with a search for the band edges over many further k-points): 16 s on 16 vCPUs (AMD EPYC).", "Together these used 9.0 vCPU-minutes."]}}